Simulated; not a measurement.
{"property": "XPS core-level shifts at a defect", "host": "rock-salt MgO", "formula": "MgO", "space_group": "Fm-3m", "defect": "Al on a site of Mg next to Na on a site of Mg", "symbol": "Al_Mg–Na_Mg(0)", "charge": 0, "series": ["Core-level shifts of Na in rock-salt MgO", "Core-level shifts of Al in rock-salt MgO", "Core-level shifts of the host's atoms around a guest on a site of Mg next to Na on a site of Mg in rock-salt MgO"], "method": "Every value is calculated by DFT, and not measured, in the plane-wave PAW program VASP 6.6.1. The cell has 160 sites, on a lattice from r²SCAN in our DFT code, with one mean-value k-point, a cutoff of 410 eV, a finer grid for the density than usual and the PAW files Al_GW, Mg_GW, Na_pv and O. The start is the lowest state of this charge in an earlier search of many sites, shapes and spins, in r²SCAN and HSE06. Its relaxation is in the meta-GGA r²SCAN, as a closed shell. That state's bonds, charges and core levels are used to choose at most three atoms, within 5.5 Å of the defect. On that structure, r²SCAN, the screened hybrid HSE06 and the GGA PBEsol give each one's binding energy as the difference of two total energies (ΔSCF), without and with a whole core hole. Its electron leaves the cell, the valence electrons relax, and the atoms and the other core electrons are held. The hole has no spin, and there is no spin–orbit coupling. Such an energy holds a constant of the PAW file, so only its shift is given, from a reference in the same supercell. Our own code aligns each cell with the perfect one by its far atoms' core levels, and takes out the potential of a charged defect's images, as Kumagai and Oba's point charges (Phys. Rev. B 89, 195205) in the crystal's calculated static permittivity. Bader charges are from critic2, with the smooth valence density summed in the whole density's basins, so they can differ from all-electron ones. The warm-ups start from neutral atoms' density, which in a charged cell draws a harmless warning from VASP's mixer (BRMIX).", "definitions": "A positive shift is to a higher binding energy. It's that between two peaks of one sample, with one Fermi level, in the limit of few defects. A defect that moves the Fermi level also moves all the peaks together, which isn't counted. A charged defect's own potential is counted, with no screening by free carriers or by a nearby defect of the other sign. The initial-state part is from the Kohn–Sham core level in the ground state, and the screening part is the rest, which is negative where the electrons screen the hole better than at the reference. The final state is the one that an SCF with a closed shell reached, and there are no satellites, widths or intensities. Few atoms lie beside a dilute defect, so a shift doesn't show that its peak could be seen. A small v is a vacancy.", "lab_check": "This method missed its lab check, whose mark was a mean miss of 25%. On 36 shifts of a host's atom with one or two known bonds changed, r²SCAN's mean miss was 0.63 eV, or 56% of the measured shifts' mean size (59% in HSE06 and 52% in PBEsol). Of the 34 that were measured at 0.3 eV or more, it gave 33 the right sign and 1 almost no shift, but it gave the smaller shift of Si–H in silicon the wrong sign. All are lines of O, C, Si, Ge or As, so no metal's line was checked, and none was measured at a lone defect in a bulk crystal. They are of the same bond at a surface, at an interface or in a film, where its strain, screening and charge differ. Our shift was too large in 13 of the 14 where our defect was charged (mostly O–H), and too small in 15 of the 22 where it was neutral. On 6 shifts between two forms of a guest, mostly in heavily doped or implanted samples, r²SCAN's mean miss was 2.55 eV (89%), with every sign right. Most of that miss is from two shifts in SiO₂ between forms of opposite charge, which it made about 2.5 times too large.", "known_error": "In our tests in r²SCAN, a cell about twice as large moved 35 shifts at 16 charged defects by a mean 0.02 eV (1.5% of their mean size) and at most 0.08, and 12 shifts at 6 neutral ones by a mean 0.04 eV (6%) and at most 0.15, at a deep defect in silicon. A cutoff of 600 eV with harder PAW files for the light elements moved 20 shifts by a mean 0.01 eV (0.7%). Like atoms' core levels in the perfect cells differ by up to 0.04 eV, and mostly by under 0.01, so a shift of under 0.1 eV means little. Searching 61 defects again, with three times the random moves, found a lower state at 7 of their 183 stable charges (4%).", "notes": ["In our tests on a few gas molecules, the frozen core of this PAW file for Al put two Al 2p shifts a mean 0.15 eV (12%) off all-electron ΔSCF's in PySCF."], "lines": [{"line": "Na 1s", "atom": "Na1", "which": "the defect's own Na", "neighbours_in_r²SCAN": "6 O at 2.21 to 2.22 Å", "Bader_charge_in_r²SCAN_e": 0.82, "against": "the line of Na_Mg(-1) in the same crystal", "shift_eV": {"r²SCAN": 0.42, "HSE06": 0.41, "PBEsol": 0.4}, "agreement_between_methods": "The three methods agree on the sign. They span 0.02 eV, or 5% of their mean size.", "parts_in_r²SCAN_eV": {"initial_state": 0.42, "screening": 0.0}, "alignment_and_images_included_in_r²SCAN_eV": 0.38, "reference_sites_in_r²SCAN": [{"neighbours": "6 O at 2.22 Å", "Bader_charge_e": 0.82}]}, {"line": "Al 2p", "atom": "Al2", "which": "the defect's own Al", "neighbours_in_r²SCAN": "6 O at 1.94 to 2.01 Å", "Bader_charge_in_r²SCAN_e": 2.51, "against": "the line of Al_Mg(+1) in the same crystal", "shift_eV": {"r²SCAN": -0.42, "HSE06": -0.41, "PBEsol": -0.41}, "agreement_between_methods": "The three methods agree on the sign. They span 0.01 eV, or 2% of their mean size.", "parts_in_r²SCAN_eV": {"initial_state": -0.42, "screening": 0.0}, "alignment_and_images_included_in_r²SCAN_eV": -0.37, "reference_sites_in_r²SCAN": [{"neighbours": "6 O at 1.97 Å", "Bader_charge_e": 2.52}]}, {"line": "O 1s", "atom": "O3", "which": "the O whose bonds the defect changes most, or one of several such, which is on or near a site of its own, 1.9 Å from the nearest part of the defect", "neighbours_in_r²SCAN": "1 Al at 1.94 Å, 4 Mg at 2.02 to 2.27 Å and 1 Na at 2.22 Å", "Bader_charge_in_r²SCAN_e": -1.67, "against": "the line of O in the perfect crystal", "shift_eV": {"r²SCAN": 0.02, "HSE06": 0.02, "PBEsol": 0.01}, "agreement_between_methods": "The three methods agree that it's within 0.1 eV of zero. They span 0.01 eV.", "parts_in_r²SCAN_eV": {"initial_state": 0.0, "screening": 0.02}, "alignment_and_images_included_in_r²SCAN_eV": 0.01, "reference_sites_in_r²SCAN": [{"neighbours": "6 Mg at 2.10 Å", "Bader_charge_e": -1.67}]}], "structure_in_r²SCAN": {"shape": "One Na lies on a 6-fold site of Mg, with 6 O at 2.21 to 2.22 Å. One Al lies on a 6-fold site of Mg, with 6 O at 1.94 to 2.01 Å. Those two atoms are 2.96 Å apart.", "largest_force_eV_per_Å": 0.01, "triplet_above_the_closed_shell_at_this_structure_and_k_point_eV": 6.12, "nearest_and_most_shifted_atoms": {"columns": "atom, x, y and z (Å from the defect's middle), Bader charge (e), and initial-state shift (eV; Al 2p, Mg 2p, Na 1s and O 1s) from its own site in the perfect crystal, or for one of the defect's own atoms from its reference", "rows": ["Na1 1.047 0.000 -1.048 +0.82 +0.42", "Al2 -1.047 0.000 1.048 +2.51 -0.42", "O3 -1.162 0.001 -0.886 -1.67 +0.00", "O4 0.888 0.001 1.163 -1.67 +0.00", "O5 -1.067 -1.978 1.068 -1.69 +0.45", "O6 -1.067 1.980 1.068 -1.69 +0.45", "O7 -3.056 0.001 1.082 -1.69 +0.38", "O8 -1.081 0.001 3.058 -1.69 +0.39", "O9 1.033 0.001 -3.254 -1.65 -0.51", "O10 3.254 0.000 -1.031 -1.65 -0.51", "O11 1.037 -2.216 -1.034 -1.65 -0.53", "O12 1.038 2.217 -1.035 -1.65 -0.52", "Mg13 3.125 0.001 -3.124 +1.67 -0.08", "Mg14 1.045 -2.085 -3.125 +1.67 -0.10", "Mg15 1.045 2.086 -3.125 +1.67 -0.10", "Mg16 3.127 -2.086 -1.043 +1.67 -0.10"]}, "references": {"Al_Mg(+1)": "One Al lies on a 6-fold site of Mg, with 6 O at 1.97 Å.", "Na_Mg(-1)": "One Na lies on a 6-fold site of Mg, with 6 O at 2.22 Å."}, "primitive_cell_Å": ["2.1019 -2.1019 0.0000", "-2.1019 0.0000 -2.1019", "2.1019 2.1019 0.0000"], "supercell_matrix": [[1, 4, 5], [-1, -2, 3], [3, -2, -1]], "nearest_image_Å": 12.6}, "run_times": ["r²SCAN relaxation in VASP, with core levels and a triplet's single point, 3 runs (160 atoms): 269 to 566 s each on 16 vCPUs (AMD EPYC).", "r²SCAN relaxation of the perfect cell in VASP, with core levels (160 atoms): 172 s on 16 vCPUs (AMD EPYC).", "r²SCAN single point in VASP, and its Bader charges in critic2, 4 runs (160 atoms): 252 to 406 s each on 16 vCPUs (AMD EPYC, Intel Xeon).", "r²SCAN single points without a core hole and with each, in VASP, from a semilocal warm-up, 4 runs (160 atoms): 283 to 669 s each on 16 vCPUs (AMD EPYC, Intel Xeon).", "HSE06 single point without a core hole, in VASP, from a semilocal warm-up, 4 runs (160 atoms): 544 to 738 s each on 16 vCPUs (AMD EPYC).", "HSE06 single point with a core hole, in VASP, from a semilocal warm-up, 6 runs (160 atoms): 448 to 742 s each on 16 vCPUs (AMD EPYC).", "PBEsol single points without a core hole and with each, in VASP, from a semilocal warm-up, 4 runs (160 atoms): 120 to 331 s each on 16 vCPUs (AMD EPYC, Intel Xeon).", "PBEsol single point without a core hole, in VASP, from a semilocal warm-up (160 atoms): 72 s on 16 vCPUs (AMD EPYC)."]}